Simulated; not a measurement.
{"material": "Y3Ni6Al2", "space_group": "Im-3m (229)", "method": "Plane-wave PAW DFT in our DFT code, on a perfect, fully ordered crystal, which may really be disordered, or stable only at another pressure or temperature. The main method, r²SCAN, relaxed it at 0 K within its space group, and searched its primitive cell for a lower electronic or magnetic state. Its Fermi surface is in r²SCAN, PBEsol, LAK (the meta-GGA of Lebeda, Aschebrock and Kümmel), HSE06 and r²SCAN with spin–orbit coupling, all from that structure and any moments, with no further search. Spin–orbit coupling is left out unless it's named. The interpolated bands were cut into sheets at a row of energies, for a thermal mean at 295 K, and Chambers's formula was summed over the electrons' semiclassical orbits on them, without magnetic breakdown. Except in any section on phonons, the scattering isn't calculated. Every state is assumed to have either the same mean free path λ or the same relaxation time, whose size then cancels from the weak-field Hall coefficient. In r²SCAN, PBEsol, LAK, HSE06 and r²SCAN with spin–orbit coupling the sheets are the program's coarser ones, since the run with the usual ones failed. The Hall tensors for assumed scattering in r²SCAN, PBEsol, LAK, HSE06 and r²SCAN with spin–orbit coupling, at 295 K, and any bands' parts of them, come instead from further runs, in which our own code summed the weak-field limit of Chambers's formula over the sheets' triangles, with no orbits. Those sheets were cut at the usual accuracy. In PBEsol that sum took a denser row of energies, since its terms change sharply with energy.", "definitions": "The Hall tensor R is that of E = (R B) × J, and is negative for electrons. Its mean is a third of its trace. The Hall density is 1/|eR|, from that mean, and counts the carriers only for a single round pocket. ρλ is the resistivity times an equal path, and its mean is that of the mean conductivity. The Hall mobility is the size of the mean R over the mean resistivity, so in an anisotropic metal it mixes directions. It's left out where the anisotropy is extreme, or puts it above the mobility for every choice of axes. The ballistic conductance is per area of the named plane. x lies along a, y in the plane of a and b, and z at right angles to both.", "tests": "Our tests, as shares of a Hall tensor's largest component (or of 0.5e-10 m³/C, if that is more), for assumed scattering: in the main method, finer meshes and sheets moved about 4,000 metals' tensors at 0 K by a median 0.3%, about one in 100 by over 10%, and the worst by 56%. Our own sum over the triangles stands in for the orbits where the usual sheets failed, where ρλ differs over tenfold between directions, or where the tensors at 0 and 295 K lie very far apart. In PBEsol, VASP with BoltzTraP2 repeated 131 cells of up to 8 atoms within a median 2.5% for equal paths and 5% for equal times, though a tenth were over about 20% off, and the worst 73%. The finer settings moved the mean transverse magnetoresistance at 100 T nm by a median 0.3% of itself and up to 20%, where it's over 0.001%. HSE06's k-mesh is twice as coarse as the others', and neither it nor the phonons' meshes were tested.", "lab_check": "Our Hall coefficients missed their lab check, which was fixed beforehand for equal paths. In 15 nonmagnetic compounds at room temperature, two of them silicides and none an aluminide, the main method's differed from the measured ones by a median 59%, with one sign wrong, and 5 of 14 elements' signs were wrong too. For equal times the compounds' differed by 57%, with no sign wrong. With the phonons' own scattering they differed by 39%, with no sign wrong, in the 14 that gave a value. Most of the measurements are of films or were read off figures, and three doubtful ones were left out. Other studies of three of our worst misses, which we looked for only afterwards, differ from those used by up to tenfold and lie nearer to ours, so these figures may overstate our errors up to twofold.", "doubts": ["Some of these results are doubtful; see the notes after them."], "with_the_phonons'_scattering": "Its phonons weren't calculated, so its stability is unchecked too.", "Hall_coefficient_at_295_K_for_assumed_scattering_1e-10_m3_C": {"r²SCAN": {"equal_mean_free_paths": 5.84, "equal_relaxation_times": -0.637}, "PBEsol": {"equal_mean_free_paths": 3.46, "equal_relaxation_times": -0.618}, "LAK": {"equal_mean_free_paths": 5.96, "equal_relaxation_times": -0.766}, "HSE06": {"equal_mean_free_paths": 5.78, "equal_relaxation_times": -2.61}, "r²SCAN with spin–orbit coupling": {"equal_mean_free_paths": 5.01, "equal_relaxation_times": -0.714}}, "its_mean_for_equal_paths": {"sign": "All 5 methods with a value have it positive, though they share that assumption.", "range_across_methods_1e-10_m3_C": 2.5, "as_percent_of_their_mean_size": 48.0, "equal_times_give_the_opposite_sign_in": ["r²SCAN", "PBEsol", "LAK", "HSE06", "r²SCAN with spin–orbit coupling"]}, "by_band_in_r²SCAN_for_equal_paths": {"about": "The bands near the Fermi level, upwards in energy, but for those with next to no part. Two that a screw axis sticks together on a face of the zone count as one.", "bands": [{"percent_of_the_conductivity": 0.0, "part_of_the_mean_Hall_coefficient_1e-10_m3_C": 0.01}, {"percent_of_the_conductivity": 0.1, "part_of_the_mean_Hall_coefficient_1e-10_m3_C": 0.038}, {"percent_of_the_conductivity": 11.6, "part_of_the_mean_Hall_coefficient_1e-10_m3_C": 4.62}, {"percent_of_the_conductivity": 39.5, "part_of_the_mean_Hall_coefficient_1e-10_m3_C": 6.43}, {"percent_of_the_conductivity": 46.5, "part_of_the_mean_Hall_coefficient_1e-10_m3_C": -4.35}, {"percent_of_the_conductivity": 2.4, "part_of_the_mean_Hall_coefficient_1e-10_m3_C": -0.91}]}, "magnetoresistance": {"about": "The rise of the resistivity in a field, in % and to no finer than 0.001, for equal paths. It depends only on the field times the path. A mean is over fields and currents along x, y and z. These values have no lab check.", "transverse_mean": {"r²SCAN": {"100 T nm": 4.0, "1000 T nm": 72.0}, "PBEsol": {"100 T nm": 4.3, "1000 T nm": 76.0}, "LAK": {"100 T nm": 3.5, "1000 T nm": 67.0}, "HSE06": {"100 T nm": 4.4, "1000 T nm": 74.0}, "r²SCAN with spin–orbit coupling": {"100 T nm": 3.7, "1000 T nm": 70.0}}, "longitudinal_mean": {"r²SCAN": {"100 T nm": 2.4, "1000 T nm": 32.0}, "PBEsol": {"100 T nm": 2.5, "1000 T nm": 31.0}, "LAK": {"100 T nm": 2.2, "1000 T nm": 34.0}, "HSE06": {"100 T nm": 2.7, "1000 T nm": 36.0}, "r²SCAN with spin–orbit coupling": {"100 T nm": 2.1, "1000 T nm": 32.0}}}, "Fermi_surface": {"r²SCAN": {"rho_lambda_1e-16_ohm_m2": 26.8, "mean_speed_1e5_m_s": 2.75, "ballistic_conductance_1e15_S_m2": {"(001)": 0.275, "(110)": 0.279, "(111)": 0.282}}, "PBEsol": {"rho_lambda_1e-16_ohm_m2": 25.8, "mean_speed_1e5_m_s": 2.57, "ballistic_conductance_1e15_S_m2": {"(001)": 0.285, "(110)": 0.289, "(111)": 0.294}}, "LAK": {"rho_lambda_1e-16_ohm_m2": 27.8, "mean_speed_1e5_m_s": 2.78, "ballistic_conductance_1e15_S_m2": {"(001)": 0.266, "(110)": 0.27, "(111)": 0.271}}, "HSE06": {"rho_lambda_1e-16_ohm_m2": 27.1, "mean_speed_1e5_m_s": 3.37, "ballistic_conductance_1e15_S_m2": {"(001)": 0.273, "(110)": 0.277, "(111)": 0.277}}, "r²SCAN with spin–orbit coupling": {"rho_lambda_1e-16_ohm_m2": 27.0, "mean_speed_1e5_m_s": 2.7, "ballistic_conductance_1e15_S_m2": {"(001)": 0.273, "(110)": 0.277, "(111)": 0.279}}}, "at_0_K": {"Hall_coefficient_1e-10_m3_C": {"r²SCAN": {"equal_mean_free_paths": 16.2, "equal_relaxation_times": 0.46}}, "largest_change_of_a_component_with_finer_meshes_and_sheets_in_r²SCAN": {"equal_mean_free_paths": {"1e-10_m3_C": 0.036, "percent_of_the_largest_component": 0.2}, "equal_relaxation_times": {"1e-10_m3_C": 0.024, "percent_of_the_largest_component": 5.3}}}, "copper_calculated_likewise": {"Hall_coefficient_at_295_K_1e-10_m3_C": {"with_the_phonons'_scattering": {"r²SCAN": -0.399, "PBEsol": -0.389, "RPBE": -0.477}, "equal_mean_free_paths": {"r²SCAN": -0.357, "PBEsol": -0.358, "LAK": -0.35, "HSE06": -0.375}, "equal_relaxation_times": {"r²SCAN": -0.452, "PBEsol": -0.453, "LAK": -0.444, "HSE06": -0.472}}, "transverse_magnetoresistance_at_100_T_nm_percent": {"r²SCAN": 0.027, "PBEsol": 0.027, "LAK": 0.027, "HSE06": 0.028}}, "structure_in_r²SCAN": {"conventional_cell": {"lengths_A": [8.8835, 8.8835, 8.8835], "angles_deg": [90.0, 90.0, 90.0]}, "primitive_vectors_A": [[-4.4418, 4.4418, 4.4418], [4.4418, -4.4418, 4.4418], [4.4418, 4.4418, -4.4418]], "fractional_sites": [["Y", 0.0, 0.2943, 0.2943], ["Y", 0.0, 0.7057, 0.7057], ["Y", 0.2943, 0.0, 0.2943], ["Y", 0.7057, 0.0, 0.7057], ["Y", 0.2943, 0.2943, 0.0], ["Y", 0.7057, 0.7057, 0.0], ["Ni", 0.6661, 0.3331, 0.3331], ["Ni", 0.0, 0.3331, 0.6669], ["Ni", 0.0, 0.6669, 0.3331], ["Ni", 0.3339, 0.6669, 0.6669], ["Ni", 0.3331, 0.6661, 0.3331], ["Ni", 0.6669, 0.0, 0.3331], ["Ni", 0.3331, 0.0, 0.6669], ["Ni", 0.6669, 0.3339, 0.6669], ["Ni", 0.3331, 0.3331, 0.6661], ["Ni", 0.3331, 0.6669, 0.0], ["Ni", 0.6669, 0.3331, 0.0], ["Ni", 0.6669, 0.6669, 0.3339], ["Al", 0.5, 0.5, 0.5], ["Al", 0.0, 0.0, 0.5], ["Al", 0.0, 0.5, 0.0], ["Al", 0.5, 0.0, 0.0]]}, "notes_on_the_results": {"doubts": ["In HSE06 the program warned of a possible lower state, with a gap or unpaired spins, though true metals can get that warning too. None was searched for.", "The mean Hall coefficient's sign depends on the scattering: r²SCAN's for equal paths is the opposite of that for equal times, and so may be wrong.", "In r²SCAN and r²SCAN with spin–orbit coupling the Hall tensor's terms change sharply with energy, which our row of energies may not resolve, so at 295 K it may be 10% off or more."]}, "run_times": ["r²SCAN relaxation of the crystal, with a search for lower electronic states, in our DFT code (22 atoms): 130 s on 32 vCPUs (AMD EPYC).", "r²SCAN Fermi sheets at 295 K, with their orbits in a magnetic field, in our DFT code, in which at least one calculation stopped for want of memory: 455 s on 16 vCPUs (Intel Xeon).", "r²SCAN Fermi sheets at 295 K, with their orbits in a magnetic field, in our DFT code (22 atoms): 184 s on 16 vCPUs (AMD EPYC).", "r²SCAN Fermi sheets at 0 K, with their orbits in a magnetic field, in our DFT code, 2 runs (22 atoms): 73 to 120 s each on 16 vCPUs (Intel Xeon).", "PBEsol Fermi sheets at 295 K, with their orbits in a magnetic field, in our DFT code, in which at least one calculation stopped for want of memory: 135 s on 16 vCPUs (AMD EPYC 9755).", "PBEsol Fermi sheets at 295 K, with their orbits in a magnetic field, in our DFT code (22 atoms): 179 s on 16 vCPUs (Intel Xeon).", "LAK Fermi sheets at 295 K, with their orbits in a magnetic field, in our DFT code, in which at least one calculation stopped for want of memory: 588 s on 16 vCPUs (Intel Xeon).", "LAK Fermi sheets at 295 K, with their orbits in a magnetic field, in our DFT code (22 atoms): 116 s on 16 vCPUs (Intel Xeon).", "HSE06 Fermi sheets at 295 K, with their orbits in a magnetic field, in our DFT code, in which at least one calculation stopped for want of memory: 402 s on 16 vCPUs (Intel Xeon).", "HSE06 Fermi sheets at 295 K, with their orbits in a magnetic field, in our DFT code (22 atoms): 235 s on 16 vCPUs (Intel Xeon).", "r²SCAN with spin–orbit coupling Fermi sheets at 295 K, with their orbits in a magnetic field, in our DFT code, in which at least one calculation stopped for want of memory: 607 s on 16 vCPUs (Intel Xeon).", "r²SCAN with spin–orbit coupling Fermi sheets at 295 K, with their orbits in a magnetic field, in our DFT code (22 atoms): 180 s on 16 vCPUs (AMD EPYC).", "r²SCAN Fermi sheets at 295 K, for the sum over their triangles, in our DFT code, in which at least one calculation stopped for want of memory: 180 s on 16 vCPUs (Intel Xeon).", "r²SCAN Fermi sheets at 295 K, for the sum over their triangles, in our DFT code (22 atoms): 367 s on 32 vCPUs (Intel Xeon).", "PBEsol Fermi sheets at 295 K, for the sum over their triangles, in our DFT code, in which at least one calculation stopped for want of memory, 2 runs: 152 to 210 s each on 16 vCPUs (AMD EPYC, Intel Xeon).", "PBEsol Fermi sheets at 295 K, for the sum over their triangles, in our DFT code, 2 runs (22 atoms): 552 to 670 s each on 32 vCPUs (AMD EPYC, Intel Xeon).", "LAK Fermi sheets at 295 K, for the sum over their triangles, in our DFT code, in which at least one calculation stopped for want of memory: 342 s on 16 vCPUs (Intel Xeon).", "LAK Fermi sheets at 295 K, for the sum over their triangles, in our DFT code (22 atoms): 559 s on 32 vCPUs (Intel Xeon).", "HSE06 Fermi sheets at 295 K, for the sum over their triangles, in our DFT code, in which at least one calculation stopped for want of memory: 286 s on 16 vCPUs (Intel Xeon).", "HSE06 Fermi sheets at 295 K, for the sum over their triangles, in our DFT code (22 atoms): 919 s on 32 vCPUs (Intel Xeon).", "r²SCAN with spin–orbit coupling Fermi sheets at 295 K, for the sum over their triangles, in our DFT code, in which at least one calculation stopped for want of memory: 444 s on 16 vCPUs (Intel Xeon).", "r²SCAN with spin–orbit coupling Fermi sheets at 295 K, for the sum over their triangles, in our DFT code, in which at least one calculation stopped for want of memory: 300 s on 32 vCPUs (Intel Xeon).", "r²SCAN with spin–orbit coupling Fermi sheets at 295 K, for the sum over their triangles, in our DFT code (22 atoms): 1,323 s on 32 vCPUs (Intel Xeon)."]}